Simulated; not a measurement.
{"formula": "NiRhB", "space_group": "C2/m", "property": "plasma frequency and Fermi velocity", "method": {"name": "r²SCAN", "program": "The DFT code and BoltzTraP2 26.3.1", "known_error": "In our tests on 28 metals, its plasma frequencies missed the measured ones by 13% in the median and were mostly too high, most of all in the magnets Fe and FeSn, at 1.7 and 2.6 times the measured."}, "notes": ["BoltzTraP2 interpolated the bands from 952 irreducible k-points. The sums over the Fermi surface are at 300 K, without spin–orbit coupling. The plasma frequency is Drude's, unscreened. All electrons are taken to have one mean free path λ, which isn't calculated. Correlations that make electrons heavier are left out."], "values": {"plasma_frequency_eV": 4.13, "rms_fermi_velocity_1e5_m_per_s": 3.35, "resistivity_times_mean_free_path_1e-16_ohm_m2": 10.4, "lowest_plasma_frequency_eV": 3.9, "highest_plasma_frequency_eV": 4.33, "resistivity_times_mean_free_path_along_best_axis_1e-16_ohm_m2": 9.57, "resistivity_times_mean_free_path_along_worst_axis_1e-16_ohm_m2": 11.6}, "structure": {"cell": {"a": 8.38, "b": 2.917, "c": 5.926, "beta": 124.45}, "sites": [["Ni", "4i", 0.1828, 0, 0.092], ["Rh", "4i", 0.4271, 0, 0.6509], ["B", "4i", 0.1353, 0, 0.6733]], "relaxed_in": "r²SCAN", "starting_structure": "a calculated one from the Alexandria database"}, "ground_state": {"method": "r²SCAN", "program": "dft", "energy_above_hull_meV_per_atom": 42, "magnetic_order": "none"}, "notes_on_the_results": {"notes": ["The plasma frequency is 4.33 eV at 12° from the normal to the ab plane, 4.14 along b and 3.90 at 12° from a, with a root mean square of 4.13. On their own k-mesh, these sums have 0.58 states per eV and atom at the Fermi level.", "The resistivity times λ is 9.57 × 10⁻¹⁶ Ω m² normal to the ab plane, 10.1 along b and 11.6 along a, with a harmonic mean of 10.4."]}, "run_times": {"this_property": ["r²SCAN single point with band energies, 2 runs (6 atoms, 756 k-points): 14 s (bands at 319 k-points) and 22 s (bands at 320 k-points) on 4 vCPUs (AMD EPYC).", "r²SCAN single point with band energies (6 atoms, 756 k-points, bands at 952 k-points): 8 s on 16 vCPUs (AMD EPYC).", "BoltzTraP2, band interpolation and Boltzmann transport, 2 runs (6 atoms, 6 bands): 6 s (319 irreducible k-points) and 10 s (952 irreducible k-points) on 4 vCPUs (AMD EPYC).", "Together these used 5.6 vCPU-minutes."]}}